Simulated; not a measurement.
{"formula": "ZnInAlO4", "space_group": "Cmcm", "property": "core-level binding energy in X-ray photoemission", "of": {"line": "Zn 2p3/2"}, "method": {"name": "HSE06 without the valence electrons' spin–orbit coupling, with a core electron taken out of one atom in a supercell of 56 atoms, and the valence electrons relaxed (ΔSCF)", "program": "dft", "known_error": "In our tests without moments, this calculation in HSE06 put 15 measured lines of elements past Ti too low by 0.4 to 2.8 eV, so only differences between one element's crystals should be set against measurements."}, "notes": ["The hole leaves the supercell charged. The DFT code adds 0.64 eV for its periodic images, with the electrons' permittivity of 3.6 to 3.7 that it gives in r²SCAN.", "Counted from the valence band's top, an energy tells as much of that top as of the atom's charge, and a spectrum that is counted from the Fermi level would lie higher.", "The energies are the calculation's own, with no measured line to set their scale. In the supercell, the DFT code's search for a lower state of the electrons was off. Satellites, vibrations and surfaces are left out.", "The remaining notes are on the crystal's structure and ground state.", "The gap of an oxide of Zn, Cd, In or tetravalent Sn in r²SCAN is often half the real one."], "values": {"binding_energy_from_the_valence_band_top_eV": 1016.78, "counted_from": "the valence band's top"}, "structure": {"cell": {"a": 5.771, "b": 8.797, "c": 6.348}, "sites": [["Zn", "4c", 0, 0.3353, 0.25], ["In", "4a", 0, 0, 0], ["Al", "4c", 0, 0.6494, 0.25], ["O", "8f", 0, 0.2409, 0.5213], ["O", "8g", 0.2355, 0.5143, 0.25]], "relaxed_in": "r²SCAN", "starting_structure": "a calculated one from the Alexandria database"}, "ground_state": {"method": "r²SCAN", "program": "dft", "energy_above_hull_meV_per_atom": 92, "magnetic_order": "none"}, "notes_on_the_results": {"notes": ["The same calculation in plain r²SCAN gives 1022.88 eV. Part of that difference is the core's own, and alike in all of the element's crystals."]}, "run_times": {"this_property": ["HSE06 single point (14 atoms, 32 k-points): 10 s on 16 vCPUs (AMD EPYC).", "r²SCAN DFPT permittivity and Born charges with their ground state (14 atoms, 128 k-points, further k-points of its own for the field's response): 21 s on 16 vCPUs (AMD EPYC).", "pydefect, image-charge correction: 1 s on 4 vCPUs (Intel Xeon).", "HSE06 ΔSCF core-level binding energy from a ground state and a spin-polarised core-hole run (56 atoms, 8 k-points): 12 min on 16 vCPUs (AMD EPYC).", "r²SCAN single point (14 atoms, 32 k-points): 7 s on 4 vCPUs (AMD EPYC).", "r²SCAN ΔSCF core-level binding energy from a ground state and a spin-polarised core-hole run (56 atoms, 8 k-points): 53 s on 16 vCPUs (AMD EPYC).", "Together these used 3.7 vCPU-hours."]}}